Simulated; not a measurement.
{"formula": "Ba3Ho2P4S16", "space_group": "Pbcn", "property": "relaxed structure and ground state", "method": {"name": "vdW-DF3-opt2", "program": "VASP 6.6.1", "in_general": "The crystal is relaxed with density functional theory in VASP, a plane-wave PAW code, using vdW-DF3-opt2, a nonlocal van der Waals functional, with spin. DFT starts from a learned potential's guess (PET-MAD or PET-OMat) where that lies near the starting structure, and from the starting structure too where the guess goes far. A few collinear magnetic orders are tried wherever a moment survives, and the relaxation keeps the starting symmetry unless such an order lowers it. All this is at 0 K, for perfectly ordered crystals, without zero-point energy, spin–orbit coupling or a Hubbard U. VASP gives the energies, forces and stresses, and our own optimiser moves the atoms and the cell, with the stress corrected for the finite cutoff.", "caveats": ["Holding 4f in the core can leave false steps in formation energy against La and Lu, which keep it in the valence. We haven't measured them in vdW-DF3-opt2. A frozen 4f shell overstates the lanthanides' contraction. In our r²SCAN tests against measured cells, insulators' volumes were typically 2% too large with Pr or Nd and 1 to 2% too small with Dy to Tm, against 0.5% too large with Y, La or Lu.", "Our PAW files hold the 4f electrons of Ho in the core, as those of a trivalent ion, so its 4f moments and levels are left out unless a method treats that shell by name."]}, "notes": ["Ho is calculated as trivalent, with its 4f electrons held in the core, so their moment and levels are left out.", "Holding 4f in the core can leave false steps in formation energy against La and Lu, which keep it in the valence. We haven't measured them in vdW-DF3-opt2. A frozen 4f shell overstates the lanthanides' contraction. In our r²SCAN tests against measured cells, insulators' volumes were typically 2% too large with Pr or Nd and 1 to 2% too small with Dy to Tm, against 0.5% too large with Y, La or Lu."], "values": {"volume_Å3_per_atom": 24.24, "density_g_per_cm3": 3.78, "formation_energy_eV_per_atom": -1.251, "band_gap_eV": 2.22, "least_direct_gap_eV": 2.23, "magnetic_order_without_4f_moments": "none"}, "structure": {"cell": {"a": 18.97, "b": 10.191, "c": 12.538}, "sites": [["Ba", "4c", 0, 0.1191, 0.25], ["Ba", "8d", 0.228, 0.2144, 0.6138], ["Ho", "8d", 0.0738, 0.3711, 0.8877], ["P", "8d", 0.1031, 0.4948, 0.1398], ["P", "8d", 0.1308, 0.058, 0.9533], ["S", "8d", 0.0145, 0.3863, 0.0987], ["S", "8d", 0.0302, 0.1183, 0.9155], ["S", "8d", 0.0687, 0.3167, 0.6698], ["S", "8d", 0.1466, 0.0663, 0.1176], ["S", "8d", 0.1499, 0.1242, 0.3953], ["S", "8d", 0.1534, 0.433, 0.2723], ["S", "8d", 0.1699, 0.4954, 0.5128], ["S", "8d", 0.1932, 0.2066, 0.8875]], "relaxed_in": "vdW-DF3-opt2", "starting_structure": "a measured one from the Crystallography Open Database", "before_relaxation": {"space_group": "Pbcn", "cell": {"a": 19.088, "b": 10.248, "c": 12.565}, "sites": [["Ba", "4c", 0, 0.1194, 0.25], ["Ba", "8d", 0.2275, 0.2105, 0.6114], ["Ho", "8d", 0.0733, 0.372, 0.8869], ["P", "8d", 0.1023, 0.4949, 0.1396], ["P", "8d", 0.131, 0.0621, 0.9515], ["S", "8d", 0.0157, 0.3869, 0.0988], ["S", "8d", 0.0315, 0.1194, 0.9145], ["S", "8d", 0.0691, 0.3194, 0.6691], ["S", "8d", 0.1469, 0.0697, 0.113], ["S", "8d", 0.1502, 0.1173, 0.3942], ["S", "8d", 0.1522, 0.4328, 0.2698], ["S", "8d", 0.1677, 0.494, 0.5137], ["S", "8d", 0.1921, 0.2078, 0.8853]]}}, "measured": ["The calculation began from the structure of COD 4000673 (Klawitter et al., Chemistry of Materials, 2005, doi:10.1021/cm051860n)."], "notes_on_the_results": {"notes": ["Relaxed Ba₃Ho₂P₄S₁₆: space group Pbcn, 100 atoms in the primitive cell, 24.24 Å³ per atom, 3.78 g/cm³", "Neighbours: Ba1 has 8 S at 3.24 to 3.38 Å [distorted BaS₈ cube]. Ba2 has 9 S at 3.22 to 3.49 Å. Ho has 8 S at 2.73 to 2.99 Å. P1 and P2 have 4 S at 2.02 to 2.09 Å. S1 and S3 have 1 P at 2.06 to 2.08 Å, 2 Ho at 2.79 to 2.99 Å and 1 Ba at 3.27 to 3.33 Å. S2 and S6 have 1 P at 2.02 to 2.06 Å, 1 Ho at 2.73 to 2.89 Å and 1 Ba at 3.24 to 3.36 Å. S4 has 1 P at 2.08 Å and 3 Ba (1 at 3.25, 1 at 3.26 and 1 at 3.28 Å). S5 has 1 P at 2.03 Å and 2 Ba at 3.25 and 3.38 Å. S7 and S8 have 1 P at 2.04 to 2.09 Å, 1 Ho at 2.76 to 2.82 Å and 2 Ba at 3.22 to 3.49 Å. The shortest Ba–P distance is 3.81 Å.", "Formation energy: −1.251 eV per atom, from bcc Ba (space group Im-3m), hcp Ho (space group P6_3/mmc), black P (space group Cmce; measured enthalpies usually start from red P or else from white P, which lies higher) and orthorhombic S₈ (space group Fddd).", "Magnetism: no moments survive from a start with parallel spins. Ho's 4f moment is left out, since its 4f electrons are held in the core.", "Band gap (vdW-DF3-opt2): 2.22 eV, indirect, from Γ to a point near k = (0.03, 0.22, 0.21). At their nearest, the two edges' k-points lie 0.17 Å⁻¹ apart. The least direct gap is 2.23 eV, at a point near k = (0, 0, 0.17). Here k is in the reciprocal axes of the conventional cell."]}, "run_times": {"this_calculation": ["The learned potential PET-OMat, first guess at the structure, which DFT may not use (100 atoms): 23 s on 4 vCPUs (AMD EPYC).", "VASP, vdW-DF3-opt2 single point, 2 runs (100 atoms): 29 min (4 k-points, spin-polarised, light settings) and 44 min (12 k-points) on 32 vCPUs.", "The learned potential PET-OMat, finite-difference Hessian to precondition DFT's relaxation (100 atoms): 23 s on 4 vCPUs (AMD EPYC).", "VASP, vdW-DF3-opt2 relaxation (100 atoms, 4 k-points, 5 steps): 1.7 h on 32 vCPUs (AMD EPYC).", "VASP, vdW-DF3-opt2 single point with band energies (100 atoms, 4 k-points, bands at 65 k-points): 3.7 h on 32 vCPUs (AMD EPYC).", "Together these used 212 vCPU-hours."]}}